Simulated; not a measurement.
{"formula": "SrMg3SnN4", "space_group": "Cm", "property": "infrared spectrum", "method": {"name": "r²SCAN, from the harmonic vibrations at Γ and the Born charges", "program": "dft", "known_error": "In our tests of r²SCAN on 200 measured infrared and Raman lines of 41 crystals, half of the frequencies were within 1.6% and nine in ten within 7%, soft ones worst, but no intensity was compared with a measurement."}, "notes": ["By symmetry, the optical modes are 16A′ + 8A″, seen in both Raman and infrared spectra.", "Only a few kinds of bond are examined in naming a mode's motion, so it may also stretch others.", "The lines are at their harmonic, transverse frequencies. Stability away from Γ wasn't calculated. Intensities are areas, averaged over directions and for a mole of the formula as it's written. A relative one has the largest as 100. Brackets give the direction of the field that is absorbed. Only the main shares of the kinetic energy are given.", "The values leave out spin–orbit coupling.", "The remaining notes are on the crystal's structure and ground state.", "The gap in r²SCAN is typically 20 to 30% too narrow, by our tests."], "structure": {"cell": {"a": 12.083, "b": 3.453, "c": 8.53, "beta": 134.4}, "sites": [["Sr", "2a", 0, 0, 0], ["Mg", "2a", 0.176, 0, 0.8396], ["Mg", "2a", 0.3687, 0, 0.5541], ["Mg", "2a", 0.8035, 0, 0.1846], ["Sn", "2a", 0.6291, 0, 0.458], ["N", "2a", 0.2334, 0, 0.6591], ["N", "2a", 0.3999, 0, 0.1829], ["N", "2a", 0.5886, 0, 0.8559], ["N", "2a", 0.7475, 0, 0.3628]], "relaxed_in": "r²SCAN", "starting_structure": "a calculated one, made by putting other elements into a structure from the Materials Project or the Crystallography Open Database and relaxing it with the learned potential PET-OMat"}, "values": {"infrared_active_lines": 24, "strongest_line_cm-1": 608, "its_intensity_km_per_mol": 1167, "total_intensity_km_per_mol": 7921, "highest_polar_longitudinal_frequency_cm-1": 732, "lines": [{"frequency_cm-1": 64, "symmetry": "A″ (∥ b)", "relative_intensity": 9, "raman_active": true, "kinetic_energy": "Sr 73%, Sn 16%"}, {"frequency_cm-1": 106, "symmetry": "A′ (⊥ b)", "relative_intensity": 8, "raman_active": true, "kinetic_energy": "Sr 60%, Sn 23%"}, {"frequency_cm-1": 115, "symmetry": "A′ (⊥ b)", "relative_intensity": 13, "raman_active": true, "kinetic_energy": "Sr 57%, N 15%, Sn 15%"}, {"frequency_cm-1": 150, "symmetry": "A′ (⊥ b)", "relative_intensity": 7, "raman_active": true, "kinetic_energy": "N 39%, Mg 34%, Sr 15%"}, {"frequency_cm-1": 159, "symmetry": "A″ (∥ b)", "relative_intensity": 6, "raman_active": true, "kinetic_energy": "Mg 39%, Sn 36%, N 25%"}, {"frequency_cm-1": 232, "symmetry": "A′ (⊥ b)", "relative_intensity": 7, "raman_active": true, "kinetic_energy": "Mg 55%, N 26%"}, {"frequency_cm-1": 237, "symmetry": "A″ (∥ b)", "relative_intensity": 1, "raman_active": true, "kinetic_energy": "Mg 59%, N 35%"}, {"frequency_cm-1": 243, "symmetry": "A′ (⊥ b)", "relative_intensity": 45, "raman_active": true, "kinetic_energy": "Mg 48%, N 35%"}, {"frequency_cm-1": 266, "symmetry": "A′ (⊥ b)", "relative_intensity": 10, "raman_active": true, "kinetic_energy": "Mg 47%, N 29%, Sn 24%"}, {"frequency_cm-1": 274, "symmetry": "A″ (∥ b)", "relative_intensity": 0, "raman_active": true, "kinetic_energy": "Mg 63%, N 37%"}, {"frequency_cm-1": 319, "symmetry": "A′ (⊥ b)", "relative_intensity": 39, "raman_active": true, "kinetic_energy": "Mg 64%, N 33%"}, {"frequency_cm-1": 351, "symmetry": "A′ (⊥ b)", "relative_intensity": 0, "raman_active": true, "kinetic_energy": "Mg 78%"}, {"frequency_cm-1": 419, "symmetry": "A′ (⊥ b)", "relative_intensity": 16, "raman_active": true, "kinetic_energy": "Mg 56%, N 43%"}, {"frequency_cm-1": 425, "symmetry": "A′ (⊥ b)", "relative_intensity": 12, "raman_active": true, "kinetic_energy": "N 60%, Mg 33%"}, {"frequency_cm-1": 455, "symmetry": "A′ (⊥ b)", "relative_intensity": 28, "raman_active": true, "kinetic_energy": "N 49%, Mg 48%", "motion": "stretches Mg–N"}, {"frequency_cm-1": 458, "symmetry": "A″ (∥ b)", "relative_intensity": 42, "raman_active": true, "kinetic_energy": "N 63%, Mg 37%", "motion": "stretches Mg–N"}, {"frequency_cm-1": 464, "symmetry": "A′ (⊥ b)", "relative_intensity": 48, "raman_active": true, "kinetic_energy": "N 60%, Mg 38%"}, {"frequency_cm-1": 483, "symmetry": "A″ (∥ b)", "relative_intensity": 74, "raman_active": true, "kinetic_energy": "N 59%, Mg 41%", "motion": "stretches Mg–N"}, {"frequency_cm-1": 502, "symmetry": "A″ (∥ b)", "relative_intensity": 23, "raman_active": true, "kinetic_energy": "N 70%, Mg 30%", "motion": "stretches Mg–N"}, {"frequency_cm-1": 517, "symmetry": "A″ (∥ b)", "relative_intensity": 75, "raman_active": true, "kinetic_energy": "N 89%", "motion": "stretches Sn–N"}, {"frequency_cm-1": 551, "symmetry": "A′ (⊥ b)", "relative_intensity": 52, "raman_active": true, "kinetic_energy": "N 81%", "motion": "stretches Mg–N"}, {"frequency_cm-1": 608, "symmetry": "A′ (⊥ b)", "relative_intensity": 100, "raman_active": true, "kinetic_energy": "N 84%, Mg 16%", "motion": "stretches Mg–N"}, {"frequency_cm-1": 663, "symmetry": "A′ (⊥ b)", "relative_intensity": 49, "raman_active": true, "kinetic_energy": "N 92%", "motion": "stretches Mg–N and Sn–N"}, {"frequency_cm-1": 714, "symmetry": "A′ (⊥ b)", "relative_intensity": 12, "raman_active": true, "kinetic_energy": "N 95%", "motion": "stretches Sn–N and Mg–N"}]}, "ground_state": {"method": "r²SCAN", "program": "dft", "energy_above_hull_meV_per_atom": 34, "magnetic_order": "none"}, "notes_on_the_results": {"notes": ["The Born charges, as means over directions and each element's atoms, are 2.68 for Sr, 1.74 for Mg, 3.01 for Sn and −2.72 for N. A line's dipole needn't follow from the mean Born charges, since their principal values run from 1.43 to 2.15 for Mg, from 2.36 to 3.60 for Sn and from −3.56 to −2.29 for N.", "The remaining notes are on the crystal's structure and ground state.", "The crystal lies 34 meV per atom above another structure of this formula, one built by analogy with a form of SrMg₃SiN₄, in space group I4_1/a."]}, "run_times": {"this_property": ["r²SCAN DFPT Γ-point phonons, permittivity and Born charges with their ground state (9 atoms, 180 k-points, 810-point k-mesh for the density and further k-points of its own for the field's response): 2.1 min on 16 vCPUs (Intel Xeon)."]}}